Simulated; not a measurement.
{"series": "Ions by the loss of I from MHI, in the gas", "what_changes": "the central atom, M", "about": "These values are gathered from the members' own records, and the series may have further members that aren't given here. A pair of members is compared in the methods that have both. The methods disagree on it if two put it in opposite orders, each by more than any stated margin, and it's otherwise too close to tell if one is within that margin. Signs are counted likewise. A percentage is null where the mean size is within the margin. Agreement between methods doesn't show that they're right.", "quantities": [{"quantity": "the threshold at 0 K of dissociative attachment, with the electron on what is lost, in eV", "methods_and_checks": ["A threshold is the least energy that an electron has to bring for the parts at rest, with no barrier or resonance calculated, and a negative one means that the step gives out energy. Single points in PySCF, in a triple-zeta basis with diffuse functions (quadruple zeta for CCSD(T)), on ωB97X-D3(BJ) structures, with a shared spin–orbit shift and, unless the value is vertical, zero-point energy. A member may never have been made. Each ion has the lowest form that any start reached. Other isomers weren't searched for, and may lie lower. Thresholds of attachment aren't checked against measurements."], "members": [{"member": "e⁻ + NiHI → NiH + I⁻", "note": "In r²SCAN-D4, NiHI slid away from the electronic state that it started in. In the reference determinant of B2GP-PLYP-D3(BJ), NiH is a mixture of spins (⟨S²⟩ is 1.41, against 0.75 for a pure doublet), which makes B2GP-PLYP-D3(BJ) less sure.", "ωB97M-V": -0.82, "PBE0-D3(BJ)": -0.63, "r²SCAN-D4": -0.42, "B2GP-PLYP-D3(BJ)": -0.33, "CCSD(T)": -0.8}, {"member": "e⁻ + ZnHI → ZnH + I⁻", "ωB97M-V": 0.44, "PBE0-D3(BJ)": 0.43, "r²SCAN-D4": 0.39, "B2GP-PLYP-D3(BJ)": 0.48, "CCSD(T)": 0.51}, {"member": "e⁻ + BHI → BH + I⁻", "ωB97M-V": -0.26, "PBE0-D3(BJ)": 0.23, "r²SCAN-D4": 0.37, "B2GP-PLYP-D3(BJ)": -0.02, "CCSD(T)": -0.28}, {"member": "e⁻ + AlHI → AlH + I⁻", "ωB97M-V": -0.93, "PBE0-D3(BJ)": -0.58, "r²SCAN-D4": -0.45, "B2GP-PLYP-D3(BJ)": -0.66, "CCSD(T)": -0.83}, {"member": "e⁻ + GaHI → GaH + I⁻", "ωB97M-V": -1.35, "PBE0-D3(BJ)": -1.1, "r²SCAN-D4": -1.01, "B2GP-PLYP-D3(BJ)": -1.13, "CCSD(T)": -1.34}, {"member": "e⁻ + InHI → InH + I⁻", "ωB97M-V": -1.39, "PBE0-D3(BJ)": -1.23, "r²SCAN-D4": -1.16, "B2GP-PLYP-D3(BJ)": -1.26, "CCSD(T)": -1.44}, {"member": "e⁻ + CHI → CH + I⁻", "note": "The methods disagree on the spin of CHI: the triplet is lower in PBE0-D3(BJ) and r²SCAN-D4, by up to 0.25 eV. The relaxed CHI is taken as the singlet in every method. In the reference determinant of CCSD(T), CHI is a mixture of spins (⟨S²⟩ is 0.48, against 0.00 for a pure singlet), which makes CCSD(T) less sure.", "ωB97M-V": -0.31, "PBE0-D3(BJ)": -0.16, "r²SCAN-D4": -0.16, "B2GP-PLYP-D3(BJ)": -0.3, "CCSD(T)": -0.31}, {"member": "e⁻ + SiHI → SiH + I⁻", "ωB97M-V": 0.06, "PBE0-D3(BJ)": 0.08, "r²SCAN-D4": 0.03, "B2GP-PLYP-D3(BJ)": 0.07, "CCSD(T)": 0.0}, {"member": "e⁻ + GeHI → GeH + I⁻", "ωB97M-V": -0.23, "PBE0-D3(BJ)": -0.09, "r²SCAN-D4": -0.12, "B2GP-PLYP-D3(BJ)": -0.08, "CCSD(T)": -0.21}, {"member": "e⁻ + SnHI → SnH + I⁻", "ωB97M-V": -0.34, "PBE0-D3(BJ)": -0.22, "r²SCAN-D4": -0.27, "B2GP-PLYP-D3(BJ)": -0.16, "CCSD(T)": -0.32}, {"member": "e⁻ + AsHI → AsH + I⁻", "ωB97M-V": -0.95, "PBE0-D3(BJ)": -0.81, "r²SCAN-D4": -0.85, "B2GP-PLYP-D3(BJ)": -0.87, "CCSD(T)": -1.0}, {"member": "e⁻ + HOI → OH + I⁻", "ωB97M-V": -0.99, "PBE0-D3(BJ)": -1.02, "r²SCAN-D4": -1.07, "B2GP-PLYP-D3(BJ)": -1.0, "CCSD(T)": -0.93}, {"member": "e⁻ + SeHI → SeH + I⁻", "ωB97M-V": -1.33, "PBE0-D3(BJ)": -1.18, "r²SCAN-D4": -1.26, "B2GP-PLYP-D3(BJ)": -1.25, "CCSD(T)": -1.28}, {"member": "e⁻ + TeHI → TeH + I⁻", "ωB97M-V": -1.47, "PBE0-D3(BJ)": -1.32, "r²SCAN-D4": -1.42, "B2GP-PLYP-D3(BJ)": -1.36, "CCSD(T)": -1.43}], "agreement": {"margin": 0.05, "all methods": {"on_each_member's_sign": {"agree": 12, "disagree": 1, "too_close_to_tell": 1}, "on_each_pair's_order": {"agree": 75, "disagree": 7, "too_close_to_tell": 9}}, "PBE0-D3(BJ) against ωB97M-V": {"on_each_member's_sign": {"agree": 13, "disagree": 1}, "on_each_pair's_order": {"agree": 81, "disagree": 1, "too_close_to_tell": 9}, "mean_difference": 0.162, "mean_absolute_difference_as_percent_of_the_mean_size": 21.6, "mean_absolute_difference_in_changes_between_members_as_percent_of_their_mean_size": 21.1}, "r²SCAN-D4 against ωB97M-V": {"on_each_member's_sign": {"agree": 12, "disagree": 1, "too_close_to_tell": 1}, "on_each_pair's_order": {"agree": 78, "disagree": 3, "too_close_to_tell": 10}, "mean_difference": 0.176, "mean_absolute_difference_as_percent_of_the_mean_size": 25.7, "mean_absolute_difference_in_changes_between_members_as_percent_of_their_mean_size": 34.6}, "B2GP-PLYP-D3(BJ) against ωB97M-V": {"on_each_member's_sign": {"agree": 13, "disagree": 0, "too_close_to_tell": 1}, "on_each_pair's_order": {"agree": 82, "disagree": 0, "too_close_to_tell": 9}, "mean_difference": 0.143, "mean_absolute_difference_as_percent_of_the_mean_size": 18.6, "mean_absolute_difference_in_changes_between_members_as_percent_of_their_mean_size": 21.1}, "CCSD(T) against ωB97M-V": {"on_each_member's_sign": {"agree": 13, "disagree": 0, "too_close_to_tell": 1}, "on_each_pair's_order": {"agree": 81, "disagree": 0, "too_close_to_tell": 10}, "mean_difference": 0.015, "mean_absolute_difference_as_percent_of_the_mean_size": 5.2, "mean_absolute_difference_in_changes_between_members_as_percent_of_their_mean_size": 8.0}}}, {"quantity": "the threshold at 0 K of dissociative ionisation, in eV", "methods_and_checks": ["A threshold is the least energy that an electron has to bring for the parts at rest, with no barrier or resonance calculated, and a negative one means that the step gives out energy. Single points in PySCF, in a triple-zeta basis with diffuse functions (quadruple zeta for CCSD(T)), on ωB97X-D3(BJ) structures, with a shared spin–orbit shift and, unless the value is vertical, zero-point energy. A member may never have been made. Each ion has the lowest form that any start reached. Other isomers weren't searched for, and may lie lower. The check that follows covers only the members that are marked as within it. On 16 measured thresholds of dissociative ionisation (of halomethanes, three hydrides and three carbonyls), ωB97M-V is off by a mean of 0.25 eV (2.1%), which passes the limit of 3% that was set beforehand, as do its trends."], "members": [{"member": "e⁻ + NiHI → NiH⁺ + I + 2 e⁻", "note": "In r²SCAN-D4, NiHI slid away from the electronic state that it started in.", "ωB97M-V": 10.69, "PBE0-D3(BJ)": 10.83, "r²SCAN-D4": 11.12, "B2GP-PLYP-D3(BJ)": 10.72, "CCSD(T)": 10.73}, {"member": "e⁻ + ZnHI → ZnH⁺ + I + 2 e⁻", "ωB97M-V": 11.18, "PBE0-D3(BJ)": 11.33, "r²SCAN-D4": 11.5, "B2GP-PLYP-D3(BJ)": 11.26, "CCSD(T)": 11.26}, {"member": "e⁻ + BHI → BH⁺ + I + 2 e⁻", "ωB97M-V": 12.4, "PBE0-D3(BJ)": 12.73, "r²SCAN-D4": 12.73, "B2GP-PLYP-D3(BJ)": 12.41, "CCSD(T)": 12.44}, {"member": "e⁻ + AlHI → AlH⁺ + I + 2 e⁻", "ωB97M-V": 10.19, "PBE0-D3(BJ)": 10.52, "r²SCAN-D4": 10.57, "B2GP-PLYP-D3(BJ)": 10.36, "CCSD(T)": 10.4}, {"member": "e⁻ + GaHI → GaH⁺ + I + 2 e⁻", "ωB97M-V": 10.02, "PBE0-D3(BJ)": 10.22, "r²SCAN-D4": 10.33, "B2GP-PLYP-D3(BJ)": 10.14, "CCSD(T)": 10.1}, {"member": "e⁻ + InHI → InH⁺ + I + 2 e⁻", "ωB97M-V": 9.56, "PBE0-D3(BJ)": 9.66, "r²SCAN-D4": 9.73, "B2GP-PLYP-D3(BJ)": 9.6, "CCSD(T)": 9.54}, {"member": "e⁻ + CHI → CH⁺ + I + 2 e⁻", "note": "It's within the check. The methods disagree on the spin of CHI: the triplet is lower in PBE0-D3(BJ) and r²SCAN-D4, by up to 0.25 eV. The relaxed CHI is taken as the singlet in every method. In the reference determinant of CCSD(T), CHI is a mixture of spins (⟨S²⟩ is 0.48, against 0.00 for a pure singlet), which makes CCSD(T) less sure.", "ωB97M-V": 13.28, "PBE0-D3(BJ)": 13.79, "r²SCAN-D4": 13.79, "B2GP-PLYP-D3(BJ)": 13.39, "CCSD(T)": 13.22}, {"member": "e⁻ + SiHI → SiH⁺ + I + 2 e⁻", "ωB97M-V": 10.71, "PBE0-D3(BJ)": 11.13, "r²SCAN-D4": 11.24, "B2GP-PLYP-D3(BJ)": 10.85, "CCSD(T)": 10.86}, {"member": "e⁻ + GeHI → GeH⁺ + I + 2 e⁻", "ωB97M-V": 10.38, "PBE0-D3(BJ)": 10.72, "r²SCAN-D4": 10.87, "B2GP-PLYP-D3(BJ)": 10.56, "CCSD(T)": 10.5}, {"member": "e⁻ + SnHI → SnH⁺ + I + 2 e⁻", "ωB97M-V": 9.85, "PBE0-D3(BJ)": 10.1, "r²SCAN-D4": 10.2, "B2GP-PLYP-D3(BJ)": 10.02, "CCSD(T)": 9.93}, {"member": "e⁻ + AsHI → AsH⁺ + I + 2 e⁻", "ωB97M-V": 11.41, "PBE0-D3(BJ)": 11.79, "r²SCAN-D4": 11.94, "B2GP-PLYP-D3(BJ)": 11.53, "CCSD(T)": 11.49}, {"member": "e⁻ + HOI → OH⁺ + I + 2 e⁻", "ωB97M-V": 14.91, "PBE0-D3(BJ)": 14.9, "r²SCAN-D4": 14.93, "B2GP-PLYP-D3(BJ)": 14.84, "CCSD(T)": 14.93}, {"member": "e⁻ + SeHI → SeH⁺ + I + 2 e⁻", "ωB97M-V": 11.37, "PBE0-D3(BJ)": 11.57, "r²SCAN-D4": 11.56, "B2GP-PLYP-D3(BJ)": 11.39, "CCSD(T)": 11.41}, {"member": "e⁻ + TeHI → TeH⁺ + I + 2 e⁻", "ωB97M-V": 10.52, "PBE0-D3(BJ)": 10.71, "r²SCAN-D4": 10.64, "B2GP-PLYP-D3(BJ)": 10.54, "CCSD(T)": 10.51}], "agreement": {"margin": 0.05, "all methods": {"on_each_member's_sign": {"agree": 14, "disagree": 0}, "on_each_pair's_order": {"agree": 88, "disagree": 1, "too_close_to_tell": 2}}, "PBE0-D3(BJ) against ωB97M-V": {"on_each_member's_sign": {"agree": 14, "disagree": 0}, "on_each_pair's_order": {"agree": 88, "disagree": 0, "too_close_to_tell": 3}, "mean_difference": 0.252, "mean_absolute_difference_as_percent_of_the_mean_size": 2.3, "mean_absolute_difference_in_changes_between_members_as_percent_of_their_mean_size": 10.3}, "r²SCAN-D4 against ωB97M-V": {"on_each_member's_sign": {"agree": 14, "disagree": 0}, "on_each_pair's_order": {"agree": 88, "disagree": 1, "too_close_to_tell": 2}, "mean_difference": 0.334, "mean_absolute_difference_as_percent_of_the_mean_size": 3.0, "mean_absolute_difference_in_changes_between_members_as_percent_of_their_mean_size": 11.9}, "B2GP-PLYP-D3(BJ) against ωB97M-V": {"on_each_member's_sign": {"agree": 14, "disagree": 0}, "on_each_pair's_order": {"agree": 88, "disagree": 0, "too_close_to_tell": 3}, "mean_difference": 0.0814, "mean_absolute_difference_as_percent_of_the_mean_size": 0.8, "mean_absolute_difference_in_changes_between_members_as_percent_of_their_mean_size": 5.5}, "CCSD(T) against ωB97M-V": {"on_each_member's_sign": {"agree": 14, "disagree": 0}, "on_each_pair's_order": {"agree": 88, "disagree": 0, "too_close_to_tell": 3}, "mean_difference": 0.0607, "mean_absolute_difference_as_percent_of_the_mean_size": 0.7, "mean_absolute_difference_in_changes_between_members_as_percent_of_their_mean_size": 5.1}}}, {"quantity": "the threshold at 0 K of dissociative attachment, with the electron on what remains, in eV", "methods_and_checks": ["A threshold is the least energy that an electron has to bring for the parts at rest, with no barrier or resonance calculated, and a negative one means that the step gives out energy. Single points in PySCF, in a triple-zeta basis with diffuse functions (quadruple zeta for CCSD(T)), on ωB97X-D3(BJ) structures, with a shared spin–orbit shift and, unless the value is vertical, zero-point energy. A member may never have been made. Each ion has the lowest form that any start reached. Other isomers weren't searched for, and may lie lower. Thresholds of attachment aren't checked against measurements."], "members": [{"member": "e⁻ + NiHI → NiH⁻ + I", "note": "The methods disagree on the spin of NiH⁻: the singlet is lower in B2GP-PLYP-D3(BJ), by up to 0.58 eV. The relaxed NiH⁻ is taken as the triplet in every method. In r²SCAN-D4, NiHI slid away from the electronic state that it started in.", "ωB97M-V": 1.76, "PBE0-D3(BJ)": 1.87, "r²SCAN-D4": 1.97, "B2GP-PLYP-D3(BJ)": 2.2, "CCSD(T)": 1.71}, {"member": "e⁻ + ZnHI → ZnH⁻ + I", "ωB97M-V": 2.54, "PBE0-D3(BJ)": 2.63, "r²SCAN-D4": 2.66, "B2GP-PLYP-D3(BJ)": 2.67, "CCSD(T)": 2.6}, {"member": "e⁻ + BHI → BH⁻ + I", "ωB97M-V": 2.53, "PBE0-D3(BJ)": 2.82, "r²SCAN-D4": 2.85, "B2GP-PLYP-D3(BJ)": 2.75, "CCSD(T)": 2.56}, {"member": "e⁻ + AlHI → AlH⁻ + I", "ωB97M-V": 1.94, "PBE0-D3(BJ)": 2.06, "r²SCAN-D4": 2.13, "B2GP-PLYP-D3(BJ)": 2.14, "CCSD(T)": 1.91}, {"member": "e⁻ + GaHI → GaH⁻ + I", "ωB97M-V": 1.52, "PBE0-D3(BJ)": 1.66, "r²SCAN-D4": 1.69, "B2GP-PLYP-D3(BJ)": 1.72, "CCSD(T)": 1.49}, {"member": "e⁻ + InHI → InH⁻ + I", "ωB97M-V": 1.28, "PBE0-D3(BJ)": 1.37, "r²SCAN-D4": 1.39, "B2GP-PLYP-D3(BJ)": 1.41, "CCSD(T)": 1.21}, {"member": "e⁻ + CHI → CH⁻ + I", "note": "The methods disagree on the spin of CHI: the triplet is lower in PBE0-D3(BJ) and r²SCAN-D4, by up to 0.25 eV. The relaxed CHI is taken as the singlet in every method. In the reference determinant of CCSD(T), CHI is a mixture of spins (⟨S²⟩ is 0.48, against 0.00 for a pure singlet), which makes CCSD(T) less sure.", "ωB97M-V": 1.37, "PBE0-D3(BJ)": 1.42, "r²SCAN-D4": 1.31, "B2GP-PLYP-D3(BJ)": 1.42, "CCSD(T)": 1.44}, {"member": "e⁻ + SiHI → SiH⁻ + I", "ωB97M-V": 1.86, "PBE0-D3(BJ)": 1.71, "r²SCAN-D4": 1.57, "B2GP-PLYP-D3(BJ)": 1.84, "CCSD(T)": 1.69}, {"member": "e⁻ + GeHI → GeH⁻ + I", "ωB97M-V": 1.64, "PBE0-D3(BJ)": 1.66, "r²SCAN-D4": 1.53, "B2GP-PLYP-D3(BJ)": 1.75, "CCSD(T)": 1.57}, {"member": "e⁻ + SnHI → SnH⁻ + I", "ωB97M-V": 1.5, "PBE0-D3(BJ)": 1.54, "r²SCAN-D4": 1.42, "B2GP-PLYP-D3(BJ)": 1.67, "CCSD(T)": 1.45}, {"member": "e⁻ + AsHI → AsH⁻ + I", "ωB97M-V": 0.93, "PBE0-D3(BJ)": 1.14, "r²SCAN-D4": 1.1, "B2GP-PLYP-D3(BJ)": 1.07, "CCSD(T)": 0.92}, {"member": "e⁻ + HOI → OH⁻ + I", "ωB97M-V": 0.23, "PBE0-D3(BJ)": 0.37, "r²SCAN-D4": 0.32, "B2GP-PLYP-D3(BJ)": 0.18, "CCSD(T)": 0.23}, {"member": "e⁻ + SeHI → SeH⁻ + I", "ωB97M-V": -0.48, "PBE0-D3(BJ)": -0.3, "r²SCAN-D4": -0.37, "B2GP-PLYP-D3(BJ)": -0.39, "CCSD(T)": -0.47}, {"member": "e⁻ + TeHI → TeH⁻ + I", "ωB97M-V": -0.52, "PBE0-D3(BJ)": -0.34, "r²SCAN-D4": -0.41, "B2GP-PLYP-D3(BJ)": -0.38, "CCSD(T)": -0.49}], "agreement": {"margin": 0.05, "all methods": {"on_each_member's_sign": {"agree": 14, "disagree": 0}, "on_each_pair's_order": {"agree": 79, "disagree": 5, "too_close_to_tell": 7}}, "PBE0-D3(BJ) against ωB97M-V": {"on_each_member's_sign": {"agree": 14, "disagree": 0}, "on_each_pair's_order": {"agree": 83, "disagree": 1, "too_close_to_tell": 7}, "mean_difference": 0.108, "mean_absolute_difference_as_percent_of_the_mean_size": 9.0, "mean_absolute_difference_in_changes_between_members_as_percent_of_their_mean_size": 10.6}, "r²SCAN-D4 against ωB97M-V": {"on_each_member's_sign": {"agree": 14, "disagree": 0}, "on_each_pair's_order": {"agree": 82, "disagree": 4, "too_close_to_tell": 5}, "mean_difference": 0.0757, "mean_absolute_difference_as_percent_of_the_mean_size": 10.6, "mean_absolute_difference_in_changes_between_members_as_percent_of_their_mean_size": 16.2}, "B2GP-PLYP-D3(BJ) against ωB97M-V": {"on_each_member's_sign": {"agree": 14, "disagree": 0}, "on_each_pair's_order": {"agree": 84, "disagree": 2, "too_close_to_tell": 5}, "mean_difference": 0.139, "mean_absolute_difference_as_percent_of_the_mean_size": 10.4, "mean_absolute_difference_in_changes_between_members_as_percent_of_their_mean_size": 11.7}, "CCSD(T) against ωB97M-V": {"on_each_member's_sign": {"agree": 14, "disagree": 0}, "on_each_pair's_order": {"agree": 85, "disagree": 0, "too_close_to_tell": 6}, "mean_difference": -0.02, "mean_absolute_difference_as_percent_of_the_mean_size": 3.4, "mean_absolute_difference_in_changes_between_members_as_percent_of_their_mean_size": 6.5}}}]}